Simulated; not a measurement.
{"formula": "CuAlTe2", "space_group": "I-42d", "property": "core-level shift in X-ray photoemission", "of": {"line": "Al 2p", "reference": "aluminium, in space group 225"}, "method": {"name": "r²SCAN without spin–orbit coupling, with a core electron taken out of one atom in a supercell of 64 atoms, and the valence electrons relaxed (ΔSCF). Our own script subtracts the reference crystal's result", "program": "VASP 6.6.1, with our DFT code and pydefect 0.10.1 for a charged supercell's images", "known_error": "In our tests on 31 lines of mostly covalent crystals with a gap and no oxygen or halogen, it missed the measured shifts by 0.3 eV on average, usually too high, and by about 0.9 in diamond, AlN and ZnS, while in ionic oxides most shifts were about 1 eV too high."}, "notes": ["The hole leaves the supercell charged. The screening part includes a correction of +0.20 eV for its periodic images, with the electrons' permittivity of 8.5 to 8.6 that our DFT code gives in r²SCAN.", "Counted from the valence band's top, as the known error's measurements of such crystals are too, a shift tells as much of that top as of the atom's charge. Counted from the Fermi level, as most spectra are, the line would lie higher by up to that top's real distance from the conduction band. The top is r²SCAN's, whose error differs between kinds of state, so a small shift between two crystals with unlike tops may be the functional's.", "If the valence band's top is mainly of the p states of Te, spin–orbit coupling would raise it, and the shift with it, by tenths of an eV.", "A positive shift is a higher binding energy than the reference's. The initial-state part is from the level's depth in the ground state, and the screening part is positive where the hole is screened less well than in the reference. Satellites, vibrations and surfaces are left out.", "The level's depth is from the crystal's own cell, and the screening part from two runs of the supercell with the same settings, with the hole and without. There the hole's atom is a species of its own, and the others may have softer PAW files.", "The reference was calculated at its measured structure.", "The remaining notes are on the crystal's structure and ground state.", "r²SCAN+rVV10 puts Cu's and Ag's filled d levels too high, so such a compound's gap is typically 0.6 to 1.1 eV too narrow, and can close.", "With spin–orbit coupling a gap in r²SCAN+rVV10 is usually too narrow, so it needn't be nearer the real one than the gap without."], "structure": {"cell": {"a": 6.014, "c": 11.955}, "sites": [["Cu", "4a", 0, 0, 0], ["Al", "4b", 0, 0, 0.5], ["Te", "8d", 0.2408, 0.25, 0.125]], "relaxed_in": "r²SCAN+rVV10", "starting_structure": "a calculated one from the Materials Project"}, "values": {"binding_energy_from_the_valence_band_top_eV": 73.75, "binding_energy_shift_eV": 1.05, "initial_state_part_eV": 0.59, "screening_part_eV": 0.46, "counted_from": "the valence band's top", "reference_counted_from": "the Fermi level"}, "ground_state": {"method": "r²SCAN+rVV10", "program": "our DFT code", "energy_above_hull_meV_per_atom": 0, "magnetic_order": "none"}, "run_times": {"this_property": ["Our DFT code, r²SCAN DFPT permittivity and Born charges with their ground state (8 atoms, 5×5×5 k-mesh, 7×7×7 k-mesh for the density and further k-points of its own for the field's response): 38 s on 16 vCPUs (AMD EPYC).", "pydefect, image-charge correction: 2 s on 4 vCPUs (AMD EPYC).", "Its runs, timed or not, include those on its reference."]}}